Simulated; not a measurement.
{"formula": "K2GdF5", "space_group": "Pnma", "property": "dielectric response", "method": {"name": "r²SCAN finite displacements for the vibrations and the Born charges, by forces and Berry phases, and HSE06 perturbation theory for the electronic permittivity, at 0 K, in its magnetic order", "program": "dft", "known_error": "In our tests of this method on magnetic insulators in which HSE06 gave a value, most of them with a U, the electronic permittivity was typically 5% from the measured one (12 crystals, whose mean errors reached 10%), and the static one typically 7% (15, many measured at room temperature, whose mean errors reached 21%)."}, "notes": ["Perturbation theory here doesn't take r²SCAN with spin, so the electronic permittivity is HSE06's, on the same structure.", "The indices and the reflectance, at normal incidence, hold well below the gap and above the vibrations, and the polarisability is by Clausius and Mossotti's relation. A single permittivity is a mean over directions, and the single index and the reflectance follow from the mean electronic permittivity. The principal indices are listed lowest first, and the birefringence is their spread.", "Tensors have x along a and y in the plane of a and b, and a Born tensor is that of the atom at its site's listed position, with a row for each direction of the field. An element's sites are numbered in the structure's order.", "The listed frequencies are harmonic, at Γ and transverse, with each degenerate set given once. Stability away from Γ wasn't calculated.", "The remaining notes are on the crystal's structure and ground state.", "The gap of a halide in r²SCAN is typically 25 to 35% too narrow, by our tests.", "r²SCAN can choose the wrong magnetic order, or give one to a crystal that really has none."], "caution": "The crystal's structure or ground state is in some doubt; see the notes after the results.", "values": {"static_permittivity": 6.55, "electronic_permittivity": 2.08, "ionic_permittivity": 4.47, "refractive_index": 1.44, "principal_refractive_indices": [1.438, 1.439, 1.453], "birefringence": 0.015, "reflectance_below_the_gap": 0.033, "electronic_polarisability_Å3_per_formula_unit": 8.25, "static_permittivity_tensor": [[6.39, 0, 0], [0, 7.08, 0], [0, 0, 6.18]], "electronic_permittivity_tensor": [[2.07, 0, 0], [0, 2.11, 0], [0, 0, 2.07]], "born_charges_e": [{"site": "K", "mean": 1.18, "tensor": [[1.2, 0.01, -0.03], [0, 1.17, -0.06], [0.01, -0.1, 1.18]]}, {"site": "Gd", "mean": 3.54, "tensor": [[3.37, 0, -0.21], [0, 3.84, 0], [-0.21, 0, 3.4]]}, {"site": "F1", "mean": -1.16, "tensor": [[-0.95, 0, -0.07], [0, -0.96, 0], [-0.07, 0, -1.58]]}, {"site": "F2", "mean": -1.17, "tensor": [[-1.36, 0, 0.37], [0, -0.98, 0], [0.35, 0, -1.16]]}, {"site": "F3", "mean": -1.18, "tensor": [[-1.59, 0, -0.18], [0, -0.98, 0], [-0.21, 0, -0.98]]}, {"site": "F4", "mean": -1.2, "tensor": [[-0.94, -0.02, -0.18], [-0.02, -1.63, 0.21], [-0.2, 0.19, -1.02]]}], "infrared_active_frequencies_cm-1": [54, 61, 94, 108, 116, 120, 122, 124, 138, 144, 156, 165, 168, 185, 185, 187, 191, 198, 217, 221, 233, 247, 258, 261, 280, 291, 310, 319, 324, 341, 344, 349, 396, 438, 442], "permittivity_that_each_adds": [0.07, 0.09, 0.01, 0.07, 0.35, 0.39, 0.04, 0.02, 0.01, 0.29, 0.06, 0.12, 0.0, 0.41, 0.02, 0.31, 0.19, 0.41, 0.09, 0.0, 0.12, 0.14, 0.04, 0.16, 0.14, 0.2, 0.24, 0.16, 0.0, 0.25, 0.05, 0.01, 0.0, 0.0, 0.0], "other_optical_frequencies_cm-1": [56, 67, 68, 71, 72, 78, 94, 102, 103, 104, 106, 110, 124, 125, 126, 129, 134, 136, 137, 137, 144, 152, 152, 156, 161, 165, 167, 172, 176, 179, 192, 193, 193, 205, 210, 211, 217, 231, 247, 253, 255, 266, 270, 291, 307, 310, 313, 314, 331, 334, 334, 348, 348, 352, 357, 358, 412, 422], "highest_polar_longitudinal_frequency_cm-1": 444}, "structure": {"cell": {"a": 10.749, "b": 7.357, "c": 6.59}, "sites": [["K", "8d", 0.1711, 0.0035, 0.0341], ["Gd", "4c", 0.0034, 0.25, 0.5665], ["F", "4c", 0.0111, 0.25, 0.9037], ["F", "4c", 0.17, 0.25, 0.3652], ["F", "4c", 0.303, 0.25, 0.8344], ["F", "8d", 0.079, 0.5343, 0.6493]], "relaxed_in": "r²SCAN", "starting_structure": "a calculated one from the Materials Project"}, "ground_state": {"method": "r²SCAN", "program": "dft", "energy_above_hull_meV_per_atom": 0, "magnetic_order": "antiferromagnetic", "kind_of_order_is_decided_in_this_method": false}, "notes_on_the_results": {"notes": ["Of the 4.47 that the ions add to the mean permittivity, 0.41 comes from the vibration at 198 cm⁻¹ (kinetic energy 90% F), 0.41 from that at 185 cm⁻¹ (76% F and 24% K) and 0.39 from that at 120 cm⁻¹ (47% K and 44% F). The lowest vibration that adds 0.1 or more is at 116 cm⁻¹ (79% K and 12% Gd), and adds 0.35. The polar vibrations' mean frequency, weighted by what each adds and taken over inverse squares, is 162 cm⁻¹. That leaves out those under 61 cm⁻¹, which together add only 0.07.", "The lowest optical vibration's kinetic energy is 65% Gd and 28% F, and the highest one's 100% F.", "The structure's symmetry forbids piezoelectricity.", "For comparison, the crystal was relaxed again and calculated wholly in PBEsol. Its volume there is 0.2% smaller. Its gap on the k-mesh is then 4.60 eV. That gives a mean electronic permittivity of 2.27 and a static one of 7.45, with the lowest vibration at 53 cm⁻¹. That relaxation, and any run in PBEsol with phonons or Berry phases, count in this record's times, but not in its values.", "The remaining notes are on the crystal's structure and ground state.", "The magnetic order is undecided, since the lowest states are too close to rank with confidence."]}, "run_times": {"this_property": ["r²SCAN finite-difference Γ-point phonons with their ground state (32 atoms, 24 k-points, spin-polarised): 32 min on 16 vCPUs (Intel Xeon).", "r²SCAN single point with Berry-phase polarisation, 29 runs (32 atoms, 36 k-points, spin-polarised): 19 to 82 s each on 16 vCPUs, summing to 22 min.", "HSE06 single point (32 atoms, 8 k-points, spin-polarised): 2.0 min on 16 vCPUs (Intel Xeon).", "HSE06 DFPT permittivity and Born charges with their ground state (32 atoms, 8 k-points, further k-points of its own for the field's response, spin-polarised): 9.7 min on 32 vCPUs (Intel Xeon).", "PBEsol single point (32 atoms, 24 k-points, spin-polarised): 49 s on 4 vCPUs (AMD EPYC).", "PBEsol single point (32 atoms, 90 k-points, spin-polarised): 37 s on 16 vCPUs (AMD EPYC).", "PBEsol relaxation (32 atoms, 24 k-points, spin-polarised, 4 steps): 27 s on 16 vCPUs (AMD EPYC).", "PBEsol single point with band energies, 2 runs (32 atoms, 90 k-points, spin-polarised): 53 s (bands at 30 k-points) and 68 s (bands at 46 k-points) on 16 vCPUs (AMD EPYC).", "PBEsol DFPT Γ-point phonons, permittivity and Born charges with their ground state (32 atoms, 24 k-points, further k-points of its own for the field's response, spin-polarised): 4.5 min on 16 vCPUs (Intel Xeon).", "Together these used 22 vCPU-hours."]}}